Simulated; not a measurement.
{"formula": "Cs3La2ScSe6", "space_group": "C2/m", "property": "relaxed structure and formation energy", "method": {"name": "r²SCAN+rVV10", "program": "dft"}, "notes": ["A learned potential took the relaxation's first steps, and DFT finished it. No distortion of lower symmetry was looked for, except any that an order of spins or orbitals brings, so the crystal may be unstable against one.", "The hull is built from a list of measured and predicted phases of these elements, in the same method. Most of those were relaxed by a learned potential and then loosely by DFT, which in a few left the potential's cell as it was.", "In our tests the cohesive energies of 22 transition metals missed by 0.4 eV per atom on average, and a compound carries its elements' errors in proportion.", "A label such as Cs1 counts that element's sites, in the structure's order.", "The formation energy is relative to bcc Cs, double hcp La, hcp Sc (ferromagnetic in r²SCAN+rVV10, unlike the real metal; the moments lower that metal by about 40 meV per Sc atom) and trigonal Se.", "Our list of phases has no other structure of this formula, so none was compared.", "The gap in r²SCAN+rVV10 is typically 20 to 30% too narrow, by our tests."], "values": {"formation_energy_eV_per_atom": -1.996, "energy_above_hull_meV_per_atom": 23, "cohesive_energy_eV_per_atom": 4.6, "band_gap_eV": 2.18, "gap_is_direct": false, "least_direct_gap_eV": 2.43, "density_g_per_cm3": 4.96, "volume_Å3_per_atom": 33.37, "magnetic_order": "none", "dimensions_of_bonding": 3, "is_polar": false, "nearest_neighbours_Å": {"Sc–Se": 2.78, "La–Se": 3.01, "Cs–Se": 3.54}, "neighbours": {"Cs1": "6 Se (4 at 3.54 and 2 at 3.71 Å)", "Cs2": "6 Se (2 at 3.55, 2 at 3.57 and 2 at 3.68 Å)", "La": "6 Se (4 at 3.01 and 2 at 3.02 Å) [LaSe₆ octahedron, angles 80 to 96°]", "Sc": "6 Se (4 at 2.78 and 2 at 2.80 Å) [ScSe₆ octahedron]", "Se1": "1 Sc at 2.80 Å, 2 La at 3.02 Å and 3 Cs (2 at 3.57 and 1 at 3.71 Å)", "Se2": "1 Sc at 2.78 Å, 2 La at 3.01 Å and 3 Cs (1 at 3.54, 1 at 3.55 and 1 at 3.68 Å)"}, "lowest_mixture_of_other_formulas": [{"formula": "CsLaSe2", "space_group": "R-3m", "share_of_atoms": 0.667, "formation_energy_eV_per_atom": -2.095, "structure_is_by_analogy": true}, {"formula": "CsScSe2", "space_group": "P6_3/mmc", "share_of_atoms": 0.333, "formation_energy_eV_per_atom": -1.867, "structure_is_from": "Alexandria"}], "energy_above_that_mixture_meV_per_atom": 23}, "structure": {"cell": {"a": 7.469, "b": 12.929, "c": 8.66, "beta": 106.73}, "sites": [["Cs", "2a", 0, 0, 0], ["Cs", "4g", 0, 0.3279, 0], ["La", "4h", 0, 0.1663, 0.5], ["Sc", "2d", 0, 0.5, 0.5], ["Se", "4i", 0.2533, 0, 0.6897], ["Se", "8j", 0.2173, 0.3451, 0.6869]], "relaxed_in": "r²SCAN+rVV10", "before_relaxation": {"source": "a calculated one from the Alexandria database", "space_group": "C2/m", "cell": {"a": 7.552, "b": 13.077, "c": 8.73, "beta": 106.8}, "sites": [["Cs", "2a", 0, 0, 0], ["Cs", "4g", 0, 0.3298, 0], ["La", "4h", 0, 0.1664, 0.5], ["Sc", "2d", 0, 0.5, 0.5], ["Se", "4i", 0.2515, 0, 0.6869], ["Se", "8j", 0.2172, 0.3446, 0.685]]}}, "notes_on_the_results": {"notes": ["Through its 6 Se, La shares edges with 3 La and 3 Sc. Through its 6 Se, Sc shares edges with 6 La. That count leaves out Cs.", "No moments survive from a start with parallel spins.", "The band gap is indirect, from Γ to the zone-boundary point k = (0, 1, 0). The least direct gap lies at a point near k = (0.5, 0.35, −0.48). Here k is in the reciprocal axes of the conventional cell."], "on_the_method": {"known_error": "On compounds with a large volume per atom in our tests, it missed measured formation enthalpies by 0.06 eV per atom and volumes by 1.7% on average. Its competing phases and elements may have used any of our builds. Put on one zero, their energies agreed within 0.13 meV per atom in nine of ten, but about one magnetic run in fifty ended in another state."}}, "run_times": {"relaxation_and_ground_state": ["The learned potential PET-MAD, first guess at the structure, which DFT may not use (12 atoms): 10 s on 4 vCPUs (AMD EPYC).", "r²SCAN+rVV10 single point (12 atoms, 3×3×3 k-mesh, spin-polarised): 15 s on 4 vCPUs (Intel Xeon).", "r²SCAN+rVV10 single point (12 atoms, 100 k-points): 11 s on 16 vCPUs (Intel Xeon).", "r²SCAN+rVV10 relaxation (12 atoms, 3×3×3 k-mesh, 4 steps): 7 s on 16 vCPUs (Intel Xeon).", "r²SCAN+rVV10 single point with band energies, 3 runs (12 atoms, 3×3×3 k-mesh): from 5 s (bands at 36 k-points) to 11 s (bands at 77 k-points) on 16 vCPUs, summing to 24 s.", "Together these used 13 vCPU-minutes."]}}